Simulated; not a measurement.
{"formula": "SrCrSn(PO4)3", "space_group": "R-3", "property": "infrared spectrum", "method": {"name": "r²SCAN+U (U = 1 eV on Cr), from the harmonic vibrations at Γ and the Born charges, with those charges from Berry phases, and with the electronic permittivity in HSE06", "program": "dft", "known_error": "In our tests of r²SCAN on 200 measured infrared and Raman lines of 41 crystals, half of the frequencies were within 1.6% and nine in ten within 7%, soft ones worst, but no intensity was compared with a measurement; none of those tests was on a magnet."}, "notes": ["In our tests HSE06's electronic permittivity was 5% below the measured one in MnO, and 7 to 25% below PBEsol+U's in four oxides.", "By symmetry, the optical modes are 17Ag + 17Eg, seen in Raman spectra alone; and 18Au + 18Eu, seen in infrared spectra alone.", "Only a few kinds of bond are examined in naming a mode's motion, so it may also stretch others.", "The lines are at their harmonic, transverse frequencies. Stability away from Γ wasn't calculated. Intensities are areas, averaged over directions and for a mole of the formula as it's written. A relative one has the largest as 100, and is null where symmetry forbids the line. Brackets give the direction of the field that is absorbed. Only the main shares of the kinetic energy are given.", "The values leave out spin–orbit coupling.", "The remaining notes are on the crystal's structure and ground state.", "In our tests on oxides, the gap in r²SCAN with a U missed measured ones by 0.5 eV on average, and was about as often too wide as too narrow.", "r²SCAN+U can choose the wrong magnetic order, or give one to a crystal that really has none."], "structure": {"cell": {"a": 8.344, "c": 22.941}, "sites": [["Sr", "3a", 0, 0, 0], ["Sr", "3b", 0, 0, 0.5], ["Cr", "6c", 0, 0, 0.1511], ["Sn", "6c", 0, 0, 0.352], ["P", "18f", 0.004, 0.2916, 0.7522], ["O", "18f", 0.0174, 0.2145, 0.6924], ["O", "18f", 0.0273, 0.8308, 0.5881], ["O", "18f", 0.0703, 0.8489, 0.1986], ["O", "18f", 0.0706, 0.8629, 0.9049]], "relaxed_in": "r²SCAN+U (U = 1 eV on Cr)", "starting_structure": "a calculated one from the Open Quantum Materials Database"}, "values": {"infrared_active_lines": 36, "strongest_line_cm-1": 1030, "its_intensity_km_per_mol": 2794, "total_intensity_km_per_mol": 15129, "highest_polar_longitudinal_frequency_cm-1": 1247, "lines": [{"frequency_cm-1": 45, "symmetry": "Eu (⊥ c)", "relative_intensity": 1, "raman_active": false, "kinetic_energy": "Sr 77%"}, {"frequency_cm-1": 68, "symmetry": "Eu (⊥ c)", "relative_intensity": 3, "raman_active": false, "kinetic_energy": "Sr 86%"}, {"frequency_cm-1": 83, "symmetry": "Eg", "relative_intensity": null, "raman_active": true, "kinetic_energy": "O 78%", "motion": "turns PO₄ groups"}, {"frequency_cm-1": 95, "symmetry": "Au (∥ c)", "relative_intensity": 0, "raman_active": false, "kinetic_energy": "O 50%, Sr 33%"}, {"frequency_cm-1": 119, "symmetry": "Eu (⊥ c)", "relative_intensity": 0, "raman_active": false, "kinetic_energy": "O 69%"}, {"frequency_cm-1": 138, "symmetry": "Ag", "relative_intensity": null, "raman_active": true, "kinetic_energy": "O 70%, Cr 16%", "motion": "turns PO₄ groups"}, {"frequency_cm-1": 139, "symmetry": "Au (∥ c)", "relative_intensity": 2, "raman_active": false, "kinetic_energy": "Sr 56%, O 35%"}, {"frequency_cm-1": 144, "symmetry": "Eg", "relative_intensity": null, "raman_active": true, "kinetic_energy": "O 43%, Sn 42%"}, {"frequency_cm-1": 160, "symmetry": "Ag", "relative_intensity": null, "raman_active": true, "kinetic_energy": "Sn 46%, O 38%, P 16%"}, {"frequency_cm-1": 173, "symmetry": "Eu (⊥ c)", "relative_intensity": 4, "raman_active": false, "kinetic_energy": "O 57%, Sn 20%"}, {"frequency_cm-1": 175, "symmetry": "Ag", "relative_intensity": null, "raman_active": true, "kinetic_energy": "O 94%", "motion": "turns PO₄ groups"}, {"frequency_cm-1": 175, "symmetry": "Eg", "relative_intensity": null, "raman_active": true, "kinetic_energy": "O 70%, P 16%"}, {"frequency_cm-1": 177, "symmetry": "Au (∥ c)", "relative_intensity": 3, "raman_active": false, "kinetic_energy": "O 65%, P 19%", "motion": "shifts PO₄ groups"}, {"frequency_cm-1": 183, "symmetry": "Eg", "relative_intensity": null, "raman_active": true, "kinetic_energy": "O 63%, Cr 17%"}, {"frequency_cm-1": 187, "symmetry": "Au (∥ c)", "relative_intensity": 4, "raman_active": false, "kinetic_energy": "Sr 51%, O 42%"}, {"frequency_cm-1": 201, "symmetry": "Eu (⊥ c)", "relative_intensity": 6, "raman_active": false, "kinetic_energy": "O 80%", "motion": "turns PO₄ groups"}, {"frequency_cm-1": 215, "symmetry": "Eg", "relative_intensity": null, "raman_active": true, "kinetic_energy": "O 83%"}, {"frequency_cm-1": 216, "symmetry": "Ag", "relative_intensity": null, "raman_active": true, "kinetic_energy": "O 70%, P 28%", "motion": "shifts PO₄ groups"}, {"frequency_cm-1": 222, "symmetry": "Ag", "relative_intensity": null, "raman_active": true, "kinetic_energy": "O 77%, P 16%", "motion": "shifts PO₄ groups"}, {"frequency_cm-1": 222, "symmetry": "Au (∥ c)", "relative_intensity": 0, "raman_active": false, "kinetic_energy": "O 79%", "motion": "turns PO₄ groups"}, {"frequency_cm-1": 252, "symmetry": "Au (∥ c)", "relative_intensity": 2, "raman_active": false, "kinetic_energy": "O 66%, Sr 17%", "motion": "turns PO₄ groups"}, {"frequency_cm-1": 256, "symmetry": "Eu (⊥ c)", "relative_intensity": 7, "raman_active": false, "kinetic_energy": "O 83%", "motion": "turns PO₄ groups"}, {"frequency_cm-1": 268, "symmetry": "Ag", "relative_intensity": null, "raman_active": true, "kinetic_energy": "O 52%, Sn 23%, Cr 18%"}, {"frequency_cm-1": 268, "symmetry": "Eu (⊥ c)", "relative_intensity": 0, "raman_active": false, "kinetic_energy": "O 66%"}, {"frequency_cm-1": 280, "symmetry": "Au (∥ c)", "relative_intensity": 0, "raman_active": false, "kinetic_energy": "O 74%, P 18%"}, {"frequency_cm-1": 285, "symmetry": "Eg", "relative_intensity": null, "raman_active": true, "kinetic_energy": "O 80%"}, {"frequency_cm-1": 323, "symmetry": "Eu (⊥ c)", "relative_intensity": 7, "raman_active": false, "kinetic_energy": "O 65%"}, {"frequency_cm-1": 324, "symmetry": "Au (∥ c)", "relative_intensity": 0, "raman_active": false, "kinetic_energy": "O 42%, Cr 34%, Sn 15%"}, {"frequency_cm-1": 326, "symmetry": "Eg", "relative_intensity": null, "raman_active": true, "kinetic_energy": "O 53%, Cr 28%"}, {"frequency_cm-1": 340, "symmetry": "Ag", "relative_intensity": null, "raman_active": true, "kinetic_energy": "O 48%, Cr 44%"}, {"frequency_cm-1": 365, "symmetry": "Eu (⊥ c)", "relative_intensity": 31, "raman_active": false, "kinetic_energy": "O 56%, Cr 31%"}, {"frequency_cm-1": 368, "symmetry": "Eg", "relative_intensity": null, "raman_active": true, "kinetic_energy": "O 67%"}, {"frequency_cm-1": 377, "symmetry": "Ag", "relative_intensity": null, "raman_active": true, "kinetic_energy": "O 77%, P 21%"}, {"frequency_cm-1": 386, "symmetry": "Au (∥ c)", "relative_intensity": 31, "raman_active": false, "kinetic_energy": "O 58%, Cr 22%"}, {"frequency_cm-1": 392, "symmetry": "Eu (⊥ c)", "relative_intensity": 11, "raman_active": false, "kinetic_energy": "O 90%", "motion": "bends PO₄ groups"}, {"frequency_cm-1": 419, "symmetry": "Eg", "relative_intensity": null, "raman_active": true, "kinetic_energy": "O 86%", "motion": "bends PO₄ groups"}, {"frequency_cm-1": 426, "symmetry": "Au (∥ c)", "relative_intensity": 0, "raman_active": false, "kinetic_energy": "O 93%", "motion": "bends PO₄ groups"}, {"frequency_cm-1": 430, "symmetry": "Ag", "relative_intensity": null, "raman_active": true, "kinetic_energy": "O 93%", "motion": "bends PO₄ groups"}, {"frequency_cm-1": 447, "symmetry": "Eu (⊥ c)", "relative_intensity": 2, "raman_active": false, "kinetic_energy": "O 97%", "motion": "bends PO₄ groups"}, {"frequency_cm-1": 468, "symmetry": "Eg", "relative_intensity": null, "raman_active": true, "kinetic_energy": "O 94%", "motion": "bends PO₄ groups"}, {"frequency_cm-1": 472, "symmetry": "Ag", "relative_intensity": null, "raman_active": true, "kinetic_energy": "O 95%", "motion": "bends PO₄ groups"}, {"frequency_cm-1": 477, "symmetry": "Au (∥ c)", "relative_intensity": 3, "raman_active": false, "kinetic_energy": "O 82%", "motion": "bends PO₄ groups"}, {"frequency_cm-1": 543, "symmetry": "Eu (⊥ c)", "relative_intensity": 8, "raman_active": false, "kinetic_energy": "O 66%, P 33%", "motion": "bends PO₄ groups"}, {"frequency_cm-1": 544, "symmetry": "Eg", "relative_intensity": null, "raman_active": true, "kinetic_energy": "O 66%, P 33%", "motion": "bends PO₄ groups"}, {"frequency_cm-1": 553, "symmetry": "Au (∥ c)", "relative_intensity": 1, "raman_active": false, "kinetic_energy": "O 61%, P 36%", "motion": "bends PO₄ groups"}, {"frequency_cm-1": 560, "symmetry": "Ag", "relative_intensity": null, "raman_active": true, "kinetic_energy": "O 68%, P 31%", "motion": "bends PO₄ groups"}, {"frequency_cm-1": 561, "symmetry": "Eu (⊥ c)", "relative_intensity": 4, "raman_active": false, "kinetic_energy": "O 62%, P 32%", "motion": "bends PO₄ groups"}, {"frequency_cm-1": 567, "symmetry": "Au (∥ c)", "relative_intensity": 0, "raman_active": false, "kinetic_energy": "O 62%, P 32%", "motion": "bends PO₄ groups"}, {"frequency_cm-1": 575, "symmetry": "Ag", "relative_intensity": null, "raman_active": true, "kinetic_energy": "O 62%, P 29%", "motion": "bends PO₄ groups"}, {"frequency_cm-1": 576, "symmetry": "Eg", "relative_intensity": null, "raman_active": true, "kinetic_energy": "O 67%, P 25%", "motion": "bends PO₄ groups"}, {"frequency_cm-1": 630, "symmetry": "Au (∥ c)", "relative_intensity": 14, "raman_active": false, "kinetic_energy": "O 63%, P 37%", "motion": "bends PO₄ groups"}, {"frequency_cm-1": 643, "symmetry": "Eg", "relative_intensity": null, "raman_active": true, "kinetic_energy": "O 64%, P 33%", "motion": "bends PO₄ groups"}, {"frequency_cm-1": 660, "symmetry": "Eu (⊥ c)", "relative_intensity": 7, "raman_active": false, "kinetic_energy": "O 64%, P 30%", "motion": "bends PO₄ groups"}, {"frequency_cm-1": 683, "symmetry": "Ag", "relative_intensity": null, "raman_active": true, "kinetic_energy": "O 68%, P 24%", "motion": "bends PO₄ groups"}, {"frequency_cm-1": 968, "symmetry": "Eu (⊥ c)", "relative_intensity": 78, "raman_active": false, "kinetic_energy": "O 69%, P 31%", "motion": "stretches P–O antisymmetrically"}, {"frequency_cm-1": 970, "symmetry": "Eg", "relative_intensity": null, "raman_active": true, "kinetic_energy": "O 67%, P 32%", "motion": "stretches P–O antisymmetrically"}, {"frequency_cm-1": 1030, "symmetry": "Eu (⊥ c)", "relative_intensity": 100, "raman_active": false, "kinetic_energy": "O 65%, P 35%", "motion": "stretches P–O antisymmetrically"}, {"frequency_cm-1": 1033, "symmetry": "Ag", "relative_intensity": null, "raman_active": true, "kinetic_energy": "O 69%, P 31%", "motion": "stretches P–O antisymmetrically"}, {"frequency_cm-1": 1033, "symmetry": "Au (∥ c)", "relative_intensity": 26, "raman_active": false, "kinetic_energy": "O 85%", "motion": "stretches P–O"}, {"frequency_cm-1": 1036, "symmetry": "Eg", "relative_intensity": null, "raman_active": true, "kinetic_energy": "O 86%", "motion": "stretches P–O"}, {"frequency_cm-1": 1040, "symmetry": "Eu (⊥ c)", "relative_intensity": 50, "raman_active": false, "kinetic_energy": "O 93%", "motion": "stretches P–O"}, {"frequency_cm-1": 1044, "symmetry": "Eg", "relative_intensity": null, "raman_active": true, "kinetic_energy": "O 71%, P 29%", "motion": "stretches P–O antisymmetrically"}, {"frequency_cm-1": 1045, "symmetry": "Au (∥ c)", "relative_intensity": 58, "raman_active": false, "kinetic_energy": "O 76%, P 24%", "motion": "stretches P–O"}, {"frequency_cm-1": 1051, "symmetry": "Ag", "relative_intensity": null, "raman_active": true, "kinetic_energy": "O 95%", "motion": "stretches P–O"}, {"frequency_cm-1": 1103, "symmetry": "Ag", "relative_intensity": null, "raman_active": true, "kinetic_energy": "O 61%, P 39%", "motion": "stretches P–O antisymmetrically"}, {"frequency_cm-1": 1104, "symmetry": "Eg", "relative_intensity": null, "raman_active": true, "kinetic_energy": "O 62%, P 38%", "motion": "stretches P–O antisymmetrically"}, {"frequency_cm-1": 1108, "symmetry": "Eu (⊥ c)", "relative_intensity": 41, "raman_active": false, "kinetic_energy": "O 60%, P 40%", "motion": "stretches P–O antisymmetrically"}, {"frequency_cm-1": 1148, "symmetry": "Au (∥ c)", "relative_intensity": 20, "raman_active": false, "kinetic_energy": "O 70%, P 30%", "motion": "stretches P–O antisymmetrically"}, {"frequency_cm-1": 1188, "symmetry": "Ag", "relative_intensity": null, "raman_active": true, "kinetic_energy": "O 63%, P 37%", "motion": "stretches P–O antisymmetrically"}, {"frequency_cm-1": 1211, "symmetry": "Au (∥ c)", "relative_intensity": 15, "raman_active": false, "kinetic_energy": "O 62%, P 38%", "motion": "stretches P–O antisymmetrically"}]}, "ground_state": {"method": "r²SCAN+U", "program": "dft", "energy_above_hull_meV_per_atom": 3, "magnetic_order": "antiferromagnetic"}, "notes_on_the_results": {"notes": ["The Born charges, as means over directions and each element's atoms, are 2.60 for Sr, 3.52 for Cr, 4.45 for Sn, 3.86 for P and −1.85 for O. A line's dipole needn't follow from the mean Born charges, since their principal values run from −3.20 to −1.01 for O."]}, "run_times": {"this_property": ["r²SCAN+U finite-difference Γ-point phonons with their ground state (36 atoms, 25 k-points, spin-polarised): 20 min on 16 vCPUs (AMD EPYC).", "r²SCAN+U single point with Berry-phase polarisation, 37 runs (36 atoms, 3×3×3 k-mesh, spin-polarised): 16 to 34 s each on 16 vCPUs (AMD EPYC), summing to 17 min.", "HSE06 single point (36 atoms, 9 k-points, spin-polarised): 50 s on 16 vCPUs (AMD EPYC).", "HSE06 DFPT permittivity and Born charges with their ground state (36 atoms, 9 k-points, further k-points of its own for the field's response, spin-polarised): 5.6 min on 32 vCPUs (AMD EPYC).", "Together these used 13 vCPU-hours."]}}